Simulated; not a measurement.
{"formula": "Sc2FeAl8", "space_group": "P4/mmm", "property": "plasma frequency and Fermi velocity", "method": {"name": "r²SCAN", "program": "The DFT code and BoltzTraP2 26.3.1", "known_error": "In our tests on 28 metals, its plasma frequencies missed the measured ones by 13% in the median and were mostly too high, most of all in the magnets Fe and FeSn, at 1.7 and 2.6 times the measured."}, "notes": ["BoltzTraP2 interpolated the bands from 918 irreducible k-points. The sums over the Fermi surface are at 300 K, without spin–orbit coupling. The plasma frequency is Drude's, unscreened. All electrons are taken to have one mean free path λ, which isn't calculated. Correlations that make electrons heavier are left out.", "These are the figures of the magnetic order that is given, and can change much with that order.", "The remaining notes are on the crystal's structure and ground state.", "r²SCAN puts the magnetic metals Cr, Fe and Co too low in energy beside many of their compounds, so one that has been made can seem unstable, most of all where that element is among its competing phases.", "r²SCAN can give a metal moments that are too large, or that the real one lacks, and can choose the wrong order."], "values": {"plasma_frequency_eV": 3.27, "rms_fermi_velocity_1e5_m_per_s": 4.73, "resistivity_times_mean_free_path_1e-16_ohm_m2": 23.6, "lowest_plasma_frequency_eV": 3.19, "highest_plasma_frequency_eV": 3.31, "resistivity_times_mean_free_path_along_best_axis_1e-16_ohm_m2": 23.2, "resistivity_times_mean_free_path_along_worst_axis_1e-16_ohm_m2": 24.4}, "structure": {"cell": {"a": 4.109, "c": 10.79}, "sites": [["Sc", "2g", 0, 0, 0.3099], ["Fe", "1a", 0, 0, 0], ["Al", "2e", 0, 0.5, 0.5], ["Al", "2h", 0.5, 0.5, 0.3105], ["Al", "4i", 0, 0.5, 0.1216]], "relaxed_in": "r²SCAN", "starting_structure": "a calculated one, made by putting other elements into a structure from the Materials Project or the Crystallography Open Database and relaxing it with the learned potential PET-OMat"}, "ground_state": {"method": "r²SCAN", "program": "dft", "energy_above_hull_meV_per_atom": 13, "magnetic_order": "antiferromagnetic"}, "notes_on_the_results": {"notes": ["The plasma frequency is 3.31 eV in the ab plane and 3.19 along c, with a root mean square of 3.27. On their own k-mesh, these sums have 0.30 states per eV and atom at the Fermi level.", "The resistivity times λ is 23.2 × 10⁻¹⁶ Ω m² in the ab plane and 24.4 along c, with a harmonic mean of 23.6."]}, "run_times": {"this_property": ["r²SCAN single point with band energies, 10 runs (22 atoms, 243 k-points, spin-polarised): from 14 s (bands at 30 k-points) to 67 s (bands at 459 k-points) on 16 vCPUs (AMD EPYC), summing to 7.5 min.", "BoltzTraP2, band interpolation and Boltzmann transport, 5 runs (22 atoms): from 5 s (16 bands, 30 irreducible k-points) to 14 s (18 bands, 918 irreducible k-points) on 4 vCPUs (AMD EPYC), summing to 38 s.", "Together these used 2.0 vCPU-hours."]}}